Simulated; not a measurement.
{"series": "Hf0.5Zr0.5O2 with 2 Gd on cation sites and 1 anion vacancy, in a cell of 32 formula units, as a (111) film", "what_changes": "the strain", "about": "These values are gathered from the members' own records, and the series may have further members that aren't given here. A pair of members is compared in the methods that have both. The methods disagree on it if two put it in opposite orders, each by more than any stated margin, and it's otherwise too close to tell if one is within that margin. Signs are counted likewise. A percentage is null where the mean size is within the margin. Agreement between methods doesn't show that they're right.", "quantities": [{"quantity": "the monoclinic (P2₁/c) phase's energy over that of the polar phase in the film's named orientation, in meV per formula unit"}, {"quantity": "the tetragonal (P4₂/nmc) phase's energy over that of the polar phase in the film's named orientation, in meV per formula unit"}, {"quantity": "the best-oriented polar phase's energy over that of the polar phase in the film's named orientation, in meV per formula unit"}, {"quantity": "the polar phase's gap, in eV", "methods_and_checks": ["DFT, from structures that the learned potential PET-MAD proposed. Each semilocal functional has its own relaxations, and any other method is a single point on those of r²SCAN+rVV10. A film is a bulk cell, strained from its own composition's stress-free polar phase. The gap counts a defect's level. The nearest checks against measurements follow. The HSE06 gap, against a film of Hf0.5Zr0.5O2: 6% too high on 1 value (mark 10%). This met our marks."], "agreement": {"margin": 0.03, "all methods": {"on_each_pair's_order": {"agree": 9, "disagree": 0, "too_close_to_tell": 12}}, "r²SCAN against r²SCAN+rVV10": {"on_each_pair's_order": {"agree": 9, "disagree": 0, "too_close_to_tell": 12}, "mean_difference": 0.07, "mean_absolute_difference_as_percent_of_the_mean_size": 1.8}, "PBEsol against r²SCAN+rVV10": {"on_each_pair's_order": {"agree": 11, "disagree": 0, "too_close_to_tell": 10}, "mean_difference": -0.403, "mean_absolute_difference_as_percent_of_the_mean_size": 10.6}, "LDA against r²SCAN+rVV10": {"on_each_pair's_order": {"agree": 11, "disagree": 0, "too_close_to_tell": 10}, "mean_difference": -0.439, "mean_absolute_difference_as_percent_of_the_mean_size": 11.6}, "HSE06 against r²SCAN+rVV10": {"on_each_pair's_order": {"agree": 11, "disagree": 0, "too_close_to_tell": 10}, "mean_absolute_difference_as_percent_of_the_mean_size": 29.0}}}, {"quantity": "the barrier to uniform reversal by the tetragonal structure, in meV per formula unit"}, {"quantity": "the barrier to uniform reversal across the cation planes, in meV per formula unit"}, {"quantity": "the barrier on the lowest free path found, in meV per formula unit"}, {"quantity": "the polarisation that reverses by the tetragonal structure, in μC/cm²", "methods_and_checks": ["DFT, from structures that the learned potential PET-MAD proposed. Each semilocal functional has its own relaxations, and any other method is a single point on those of r²SCAN+rVV10. A film is a bulk cell, strained from its own composition's stress-free polar phase. The nearest checks against measurements follow, for r²SCAN+rVV10. The polarisation by the tetragonal route, against spontaneous ones inferred from Y-doped HfO2 films: 12% off on 3 values (mark 20%). This met our marks. That polarisation, against √3 times the remanent one of (111) HfO2 films with Ce, Y or Zr: 2.1 times as large on 5 values (mark 20%); the changes are 46% off; 2 of 2 go the right way. This missed our marks. A remanent value counts only the part of a film that is polar and switches."], "agreement": {"margin": 0.3, "all methods": {"on_each_pair's_order": {"agree": 20, "disagree": 0, "too_close_to_tell": 1}}, "r²SCAN against r²SCAN+rVV10": {"on_each_pair's_order": {"agree": 20, "disagree": 0, "too_close_to_tell": 1}, "mean_difference": -2.34}, "PBEsol against r²SCAN+rVV10": {"on_each_pair's_order": {"agree": 20, "disagree": 0, "too_close_to_tell": 1}, "mean_difference": 0.314, "mean_absolute_difference_as_percent_of_the_mean_size": 0.8}, "LDA against r²SCAN+rVV10": {"on_each_pair's_order": {"agree": 20, "disagree": 0, "too_close_to_tell": 1}, "mean_difference": 2.3, "mean_absolute_difference_as_percent_of_the_mean_size": 4.9}}}, {"quantity": "the polarisation that reverses across the cation planes, in μC/cm²", "methods_and_checks": ["DFT, from structures that the learned potential PET-MAD proposed. Each semilocal functional has its own relaxations, and any other method is a single point on those of r²SCAN+rVV10. A film is a bulk cell, strained from its own composition's stress-free polar phase. The nearest checks against measurements follow, for r²SCAN+rVV10. The polarisation by the tetragonal route, against spontaneous ones inferred from Y-doped HfO2 films: 12% off on 3 values (mark 20%). This met our marks. That polarisation, against √3 times the remanent one of (111) HfO2 films with Ce, Y or Zr: 2.1 times as large on 5 values (mark 20%); the changes are 46% off; 2 of 2 go the right way. This missed our marks. A remanent value counts only the part of a film that is polar and switches."], "agreement": {"margin": 0.3, "all methods": {"on_each_pair's_order": {"agree": 20, "disagree": 0, "too_close_to_tell": 1}}, "r²SCAN against r²SCAN+rVV10": {"on_each_pair's_order": {"agree": 21, "disagree": 0}, "mean_difference": 1.73, "mean_absolute_difference_as_percent_of_the_mean_size": 2.6}, "PBEsol against r²SCAN+rVV10": {"on_each_pair's_order": {"agree": 20, "disagree": 0, "too_close_to_tell": 1}, "mean_difference": 0.243, "mean_absolute_difference_as_percent_of_the_mean_size": 0.4}, "LDA against r²SCAN+rVV10": {"on_each_pair's_order": {"agree": 21, "disagree": 0}, "mean_difference": 0.0571}}}]}